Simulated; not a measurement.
{"formula": "CrPd2Si3", "space_group": "Pmc2_1", "property": "electric field gradients and quadrupole couplings", "method": {"name": "r²SCAN", "program": "our DFT code", "known_error": "In our tests on 74 crystals, none a known magnet or with a U, 83 quadrupole couplings lay typically 10% from the measured ones, but small ones can be far off, and in four salts with nearly degenerate d orbitals Fe's Mössbauer splittings were mostly 1.6 to 3 times too large."}, "notes": ["The gradients are for atoms at rest. Vzz is the tensor's principal value of largest size. A coupling is the size of eQVzz/h, for the isotope's tabulated quadrupole moment Q (Stone, IAEA, INDC(NDS)-0833, 2021). A site's number counts its element's sites in the structure's order.", "The gradients are those of the magnetic state, whose order, uneven filling of the orbitals or slight distortion can give a site a gradient or an asymmetry that the structure's symmetry forbids. Where it makes a site's atoms differ, the largest is given. An NQR line leaves out the hyperfine field of that order, which would split it.", "The remaining notes are on the crystal's structure and ground state.", "r²SCAN puts the magnetic metals Cr, Fe and Co too low in energy beside many of their compounds, so one that has been made can seem unstable, most of all where that element is among its competing phases.", "r²SCAN can give a metal moments that are too large, or that the real one lacks, and can choose the wrong order."], "caution": "Some of these results are doubtful; see the notes after them.", "structure": {"cell": {"a": 3.334, "b": 9.035, "c": 5.449}, "sites": [["Cr", "2a", 0, 0.1086, 0], ["Pd", "2a", 0, 0.1986, 0.4993], ["Pd", "2b", 0.5, 0.4608, 0.4903], ["Si", "2a", 0, 0.3657, 0.1592], ["Si", "2b", 0.5, 0.0394, 0.3], ["Si", "2b", 0.5, 0.2754, 0.8247]], "relaxed_in": "r²SCAN", "starting_structure": "a guess, made by putting other elements into a known structure and scaling its cell"}, "values": {"sites": {"Cr": {"Vzz_1e21_V_per_m2": -2.9, "asymmetry": 0.31, "Vzz_axis": "at 53° to its shortest bond (to Si)", "isotope": "53Cr", "quadrupole_coupling_size_MHz": 10.5, "highest_NQR_line_MHz": 5.34}, "Pd1": {"Vzz_1e21_V_per_m2": 4.11, "asymmetry": 0.43, "isotope": "105Pd", "quadrupole_coupling_size_MHz": 65.6, "highest_NQR_line_MHz": 19.0}, "Pd2": {"Vzz_1e21_V_per_m2": 2.84, "asymmetry": 0.79, "isotope": "105Pd", "quadrupole_coupling_size_MHz": 45.3, "highest_NQR_line_MHz": 12.4}, "Si1": {"Vzz_1e21_V_per_m2": 2.7, "asymmetry": 0.86}, "Si2": {"Vzz_1e21_V_per_m2": 4.98, "asymmetry": 0.76}, "Si3": {"Vzz_1e21_V_per_m2": 2.59, "asymmetry": 0.96}}}, "ground_state": {"method": "r²SCAN", "program": "our DFT code", "energy_above_hull_meV_per_atom": 90, "magnetic_order": "antiferromagnetic"}, "notes_on_the_results": {"notes": ["By Löwdin's projections, Cr's d orbitals hold 5.55 electrons, and dxy + dx²−y² − (dxz + dyz)/2 − dz² is −0.05, with z along the axis of Vzz. These counts move charge from anions to cations, so they compare only between sites with like neighbours, and to about 0.03 electron. A positive imbalance makes Vzz more positive, but uneven p orbitals, which aren't counted, often outweigh it.", "The gradient at Pd1 and Pd2 is what is left of large parts that cancel. In our repeats of gradients over 0.3 × 10²¹ V/m² that passed our other checks, our DFT code's and VASP's sizes differed by over a quarter at 3 of 36 sites of Pd and 12 of 55 of Pt.", "At Pd1, Pd2, Si1, Si2 and Si3, a coarser mesh of k-points may change the gradient by up to a quarter, or by 0.04 × 10²¹ V/m² where it is small.", "Where the asymmetry is near 1, Vzz's sign and axis say little.", "The remaining notes are on the crystal's structure and ground state.", "Against the structure on which the magnetic orders were first compared, the lowest one's relaxation strains the crystal by up to 1.8% and shifts atoms by up to 0.05 Å."]}, "run_times": {"this_property": ["Our DFT code, r²SCAN single point with electric field gradients, 2 runs (24 atoms, spin-polarised): 73 s (280 k-points) and 1.9 min (560 k-points) on 16 vCPUs (AMD EPYC).", "Our DFT code, r²SCAN single point (24 atoms, 280 k-points, spin-polarised): 91 s on 16 vCPUs (AMD EPYC).", "Together these used 74 vCPU-minutes."]}}